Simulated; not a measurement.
{"series": "H going under NiSi₂(111)", "what_changes": "the coverage", "about": "These values are gathered from the members' own records, and the series may have further members that aren't given here. A pair of members is compared in the methods that have both. The methods disagree on it if two put it in opposite orders, each by more than any stated margin, and it's otherwise too close to tell if one is within that margin. Signs are counted likewise. A percentage is null where the mean size is within the margin. Agreement between methods doesn't show that they're right.", "quantities": [{"quantity": "the shallow state's energy over that on the face, in eV", "methods_and_checks": ["Plane-wave PAW DFT in VASP 6.6.1, with its usual datasets at 450 eV. rev-vdW-DF2 made the structures, from the proposals of the learned potential PET-MAD. RPBE, BEEF-vdW and r²SCAN+rVV10 are single points on those, with all lengths scaled to each one's own lattice. The face is an ideal one, in a small cell with no other defect, and energies are electronic unless they say otherwise. The shallow zone is the first 2 to 3 Å under the face, and the deep one the next as many. The values are for one atom going under, while any others stay on the face. Our check against measurements, mostly quoted ones, had only lone atoms in pure metals, with no halogen and only two on a lattice site. It added the interstitials' zero-point energies. For the deepest H's energy against the enthalpy of solution in the bulk, in 14 cases (H), rev-vdW-DF2 was off by a mean 0.11 eV (24% of their mean size), and by 21% in the changes between them, which met our mark. The first figure is 42% in RPBE, 52% in BEEF-vdW and 23% in r²SCAN+rVV10. For the face's state against the deepest, beside the enthalpy of segregation, in 15 cases (C, S, Si and H), rev-vdW-DF2 was off by a mean 0.29 eV (23% of their mean size), and by 56% in the changes between them, which missed our mark. The first figure is 25% in RPBE, 25% in BEEF-vdW and 30% in r²SCAN+rVV10. Those on a lattice site were off by 0.70 eV (50%) and 0.75 eV (79%), against measurements that we had marked beforehand as weak. For the barriers against measured ones, most of which are of diffusion in the bulk and were set beside the inner hop's, in 15 cases (C, H, N and O), rev-vdW-DF2 was off by a mean 0.24 eV (18% of their mean size), and by 34% in the changes between them, which missed our mark. The first figure is 17% in RPBE, 19% in BEEF-vdW and 19% in r²SCAN+rVV10."], "members": [{"member": "2.0 on each nm²", "rev-vdW-DF2": 1.4, "RPBE": 1.42, "BEEF-vdW": 1.46, "r²SCAN+rVV10": 1.72}, {"member": "9.8 on each nm²", "rev-vdW-DF2": 1.09, "RPBE": 1.04, "BEEF-vdW": 1.06, "r²SCAN+rVV10": 1.21}], "agreement": {"margin": 0.05, "all methods": {"on_each_member's_sign": {"agree": 2, "disagree": 0}, "on_each_pair's_order": {"agree": 1, "disagree": 0}}, "RPBE against rev-vdW-DF2": {"on_each_member's_sign": {"agree": 2, "disagree": 0}, "on_each_pair's_order": {"agree": 1, "disagree": 0}, "mean_difference": -0.015, "mean_absolute_difference_as_percent_of_the_mean_size": 2.8, "mean_absolute_difference_in_changes_between_members_as_percent_of_their_mean_size": 22.6}, "BEEF-vdW against rev-vdW-DF2": {"on_each_member's_sign": {"agree": 2, "disagree": 0}, "on_each_pair's_order": {"agree": 1, "disagree": 0}, "mean_difference": 0.015, "mean_absolute_difference_as_percent_of_the_mean_size": 3.6, "mean_absolute_difference_in_changes_between_members_as_percent_of_their_mean_size": 29.0}, "r²SCAN+rVV10 against rev-vdW-DF2": {"on_each_member's_sign": {"agree": 2, "disagree": 0}, "on_each_pair's_order": {"agree": 1, "disagree": 0}, "mean_difference": 0.22, "mean_absolute_difference_as_percent_of_the_mean_size": 17.7, "mean_absolute_difference_in_changes_between_members_as_percent_of_their_mean_size": 64.5}}}, {"quantity": "the deep state's energy over that on the face, in eV", "methods_and_checks": ["Plane-wave PAW DFT in VASP 6.6.1, with its usual datasets at 450 eV. rev-vdW-DF2 made the structures, from the proposals of the learned potential PET-MAD. RPBE, BEEF-vdW and r²SCAN+rVV10 are single points on those, with all lengths scaled to each one's own lattice. The face is an ideal one, in a small cell with no other defect, and energies are electronic unless they say otherwise. The shallow zone is the first 2 to 3 Å under the face, and the deep one the next as many. The values are for one atom going under, while any others stay on the face. Our check against measurements, mostly quoted ones, had only lone atoms in pure metals, with no halogen and only two on a lattice site. It added the interstitials' zero-point energies. For the deepest H's energy against the enthalpy of solution in the bulk, in 14 cases (H), rev-vdW-DF2 was off by a mean 0.11 eV (24% of their mean size), and by 21% in the changes between them, which met our mark. The first figure is 42% in RPBE, 52% in BEEF-vdW and 23% in r²SCAN+rVV10. For the face's state against the deepest, beside the enthalpy of segregation, in 15 cases (C, S, Si and H), rev-vdW-DF2 was off by a mean 0.29 eV (23% of their mean size), and by 56% in the changes between them, which missed our mark. The first figure is 25% in RPBE, 25% in BEEF-vdW and 30% in r²SCAN+rVV10. Those on a lattice site were off by 0.70 eV (50%) and 0.75 eV (79%), against measurements that we had marked beforehand as weak. For the barriers against measured ones, most of which are of diffusion in the bulk and were set beside the inner hop's, in 15 cases (C, H, N and O), rev-vdW-DF2 was off by a mean 0.24 eV (18% of their mean size), and by 34% in the changes between them, which missed our mark. The first figure is 17% in RPBE, 19% in BEEF-vdW and 19% in r²SCAN+rVV10."], "members": [{"member": "2.0 on each nm²", "rev-vdW-DF2": 1.81, "RPBE": 1.88, "BEEF-vdW": 1.91, "r²SCAN+rVV10": 2.19}, {"member": "9.8 on each nm²", "rev-vdW-DF2": 1.54, "RPBE": 1.47, "BEEF-vdW": 1.49, "r²SCAN+rVV10": 1.77}], "agreement": {"margin": 0.05, "all methods": {"on_each_member's_sign": {"agree": 2, "disagree": 0}, "on_each_pair's_order": {"agree": 1, "disagree": 0}}, "RPBE against rev-vdW-DF2": {"on_each_member's_sign": {"agree": 2, "disagree": 0}, "on_each_pair's_order": {"agree": 1, "disagree": 0}, "mean_difference": 0.0, "mean_absolute_difference_as_percent_of_the_mean_size": 4.2, "mean_absolute_difference_in_changes_between_members_as_percent_of_their_mean_size": 51.9}, "BEEF-vdW against rev-vdW-DF2": {"on_each_member's_sign": {"agree": 2, "disagree": 0}, "on_each_pair's_order": {"agree": 1, "disagree": 0}, "mean_difference": 0.025, "mean_absolute_difference_as_percent_of_the_mean_size": 4.5, "mean_absolute_difference_in_changes_between_members_as_percent_of_their_mean_size": 55.6}, "r²SCAN+rVV10 against rev-vdW-DF2": {"on_each_member's_sign": {"agree": 2, "disagree": 0}, "on_each_pair's_order": {"agree": 1, "disagree": 0}, "mean_difference": 0.305, "mean_absolute_difference_as_percent_of_the_mean_size": 18.2, "mean_absolute_difference_in_changes_between_members_as_percent_of_their_mean_size": 55.6}}}, {"quantity": "the barrier from the face to the shallow state, in eV", "methods_and_checks": ["Plane-wave PAW DFT in VASP 6.6.1, with its usual datasets at 450 eV. rev-vdW-DF2 made the structures, from the proposals of the learned potential PET-MAD. RPBE, BEEF-vdW and r²SCAN+rVV10 are single points on those, with all lengths scaled to each one's own lattice. The face is an ideal one, in a small cell with no other defect, and energies are electronic unless they say otherwise. The shallow zone is the first 2 to 3 Å under the face, and the deep one the next as many. The values are for one atom going under, while any others stay on the face. Our check against measurements, mostly quoted ones, had only lone atoms in pure metals, with no halogen and only two on a lattice site. It added the interstitials' zero-point energies. For the deepest H's energy against the enthalpy of solution in the bulk, in 14 cases (H), rev-vdW-DF2 was off by a mean 0.11 eV (24% of their mean size), and by 21% in the changes between them, which met our mark. The first figure is 42% in RPBE, 52% in BEEF-vdW and 23% in r²SCAN+rVV10. For the face's state against the deepest, beside the enthalpy of segregation, in 15 cases (C, S, Si and H), rev-vdW-DF2 was off by a mean 0.29 eV (23% of their mean size), and by 56% in the changes between them, which missed our mark. The first figure is 25% in RPBE, 25% in BEEF-vdW and 30% in r²SCAN+rVV10. Those on a lattice site were off by 0.70 eV (50%) and 0.75 eV (79%), against measurements that we had marked beforehand as weak. For the barriers against measured ones, most of which are of diffusion in the bulk and were set beside the inner hop's, in 15 cases (C, H, N and O), rev-vdW-DF2 was off by a mean 0.24 eV (18% of their mean size), and by 34% in the changes between them, which missed our mark. The first figure is 17% in RPBE, 19% in BEEF-vdW and 19% in r²SCAN+rVV10."], "members": [{"member": "2.0 on each nm²", "rev-vdW-DF2": 1.68, "RPBE": 1.72, "BEEF-vdW": 1.78, "r²SCAN+rVV10": 2.0}, {"member": "9.8 on each nm²", "rev-vdW-DF2": 1.35, "RPBE": 1.35, "BEEF-vdW": 1.38, "r²SCAN+rVV10": 1.52}], "agreement": {"margin": 0.05, "all methods": {"on_each_member's_sign": {"agree": 2, "disagree": 0}, "on_each_pair's_order": {"agree": 1, "disagree": 0}}, "RPBE against rev-vdW-DF2": {"on_each_member's_sign": {"agree": 2, "disagree": 0}, "on_each_pair's_order": {"agree": 1, "disagree": 0}, "mean_difference": 0.02, "mean_absolute_difference_as_percent_of_the_mean_size": 1.3, "mean_absolute_difference_in_changes_between_members_as_percent_of_their_mean_size": 12.1}, "BEEF-vdW against rev-vdW-DF2": {"on_each_member's_sign": {"agree": 2, "disagree": 0}, "on_each_pair's_order": {"agree": 1, "disagree": 0}, "mean_difference": 0.065, "mean_absolute_difference_as_percent_of_the_mean_size": 4.3, "mean_absolute_difference_in_changes_between_members_as_percent_of_their_mean_size": 21.2}, "r²SCAN+rVV10 against rev-vdW-DF2": {"on_each_member's_sign": {"agree": 2, "disagree": 0}, "on_each_pair's_order": {"agree": 1, "disagree": 0}, "mean_difference": 0.245, "mean_absolute_difference_as_percent_of_the_mean_size": 16.2, "mean_absolute_difference_in_changes_between_members_as_percent_of_their_mean_size": 45.5}}}, {"quantity": "the barrier from the shallow state to the deep state, in eV", "methods_and_checks": ["Plane-wave PAW DFT in VASP 6.6.1, with its usual datasets at 450 eV. rev-vdW-DF2 made the structures, from the proposals of the learned potential PET-MAD. RPBE, BEEF-vdW and r²SCAN+rVV10 are single points on those, with all lengths scaled to each one's own lattice. The face is an ideal one, in a small cell with no other defect, and energies are electronic unless they say otherwise. The shallow zone is the first 2 to 3 Å under the face, and the deep one the next as many. The values are for one atom going under, while any others stay on the face. Our check against measurements, mostly quoted ones, had only lone atoms in pure metals, with no halogen and only two on a lattice site. It added the interstitials' zero-point energies. For the deepest H's energy against the enthalpy of solution in the bulk, in 14 cases (H), rev-vdW-DF2 was off by a mean 0.11 eV (24% of their mean size), and by 21% in the changes between them, which met our mark. The first figure is 42% in RPBE, 52% in BEEF-vdW and 23% in r²SCAN+rVV10. For the face's state against the deepest, beside the enthalpy of segregation, in 15 cases (C, S, Si and H), rev-vdW-DF2 was off by a mean 0.29 eV (23% of their mean size), and by 56% in the changes between them, which missed our mark. The first figure is 25% in RPBE, 25% in BEEF-vdW and 30% in r²SCAN+rVV10. Those on a lattice site were off by 0.70 eV (50%) and 0.75 eV (79%), against measurements that we had marked beforehand as weak. For the barriers against measured ones, most of which are of diffusion in the bulk and were set beside the inner hop's, in 15 cases (C, H, N and O), rev-vdW-DF2 was off by a mean 0.24 eV (18% of their mean size), and by 34% in the changes between them, which missed our mark. The first figure is 17% in RPBE, 19% in BEEF-vdW and 19% in r²SCAN+rVV10."], "members": [{"member": "2.0 on each nm²", "rev-vdW-DF2": 0.68, "RPBE": 0.7, "BEEF-vdW": 0.74, "r²SCAN+rVV10": 0.74}, {"member": "9.8 on each nm²", "rev-vdW-DF2": 0.45, "RPBE": 0.44, "BEEF-vdW": 0.44, "r²SCAN+rVV10": 0.56}], "agreement": {"margin": 0.05, "all methods": {"on_each_member's_sign": {"agree": 2, "disagree": 0}, "on_each_pair's_order": {"agree": 1, "disagree": 0}}, "RPBE against rev-vdW-DF2": {"on_each_member's_sign": {"agree": 2, "disagree": 0}, "on_each_pair's_order": {"agree": 1, "disagree": 0}, "mean_difference": 0.005, "mean_absolute_difference_as_percent_of_the_mean_size": 2.7, "mean_absolute_difference_in_changes_between_members_as_percent_of_their_mean_size": 13.0}, "BEEF-vdW against rev-vdW-DF2": {"on_each_member's_sign": {"agree": 2, "disagree": 0}, "on_each_pair's_order": {"agree": 1, "disagree": 0}, "mean_difference": 0.025, "mean_absolute_difference_as_percent_of_the_mean_size": 6.2, "mean_absolute_difference_in_changes_between_members_as_percent_of_their_mean_size": 30.4}, "r²SCAN+rVV10 against rev-vdW-DF2": {"on_each_member's_sign": {"agree": 2, "disagree": 0}, "on_each_pair's_order": {"agree": 1, "disagree": 0}, "mean_difference": 0.085, "mean_absolute_difference_as_percent_of_the_mean_size": 15.0, "mean_absolute_difference_in_changes_between_members_as_percent_of_their_mean_size": 21.7}}}]}